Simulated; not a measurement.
{"formula": "Sr2Ca(BO3)2", "space_group": "C2/m", "property": "electric field gradients and quadrupole couplings", "method": {"name": "r²SCAN", "program": "dft", "known_error": "In our tests on 74 crystals, 83 quadrupole couplings of various elements lay typically 10% from the measured ones, and within 25% four times in five, though small ones can be far off."}, "notes": ["The gradients are for atoms at rest. Vzz is the tensor's principal value of largest size. A coupling is the size of eQVzz/h, for the isotope's tabulated quadrupole moment Q (Stone, IAEA, INDC(NDS)-0833, 2021). A site's number counts its element's sites in the structure's order.", "The remaining notes are on the crystal's structure and ground state.", "The gap in r²SCAN is typically 20 to 30% too narrow, by our tests."], "values": {"sites": {"Sr": {"Vzz_1e21_V_per_m2": 3.76, "asymmetry": 0.02, "isotope": "87Sr", "quadrupole_coupling_size_MHz": 27.7, "highest_NQR_line_MHz": 4.62}, "Ca": {"Vzz_1e21_V_per_m2": -2.75, "asymmetry": 0.29, "isotope": "43Ca", "quadrupole_coupling_size_MHz": 2.71, "highest_NQR_line_MHz": 0.576}, "B": {"Vzz_1e21_V_per_m2": 2.69, "asymmetry": 0.09, "Vzz_axis": "at 89° to its shortest bond (to O)", "isotope": "11B", "quadrupole_coupling_size_MHz": 2.64, "highest_NQR_line_MHz": 1.32}, "O1": {"Vzz_1e21_V_per_m2": -5.77, "asymmetry": 0.61, "isotope": "17O", "quadrupole_coupling_size_MHz": 3.57, "highest_NQR_line_MHz": 1.01}, "O2": {"Vzz_1e21_V_per_m2": -5.43, "asymmetry": 0.76, "isotope": "17O", "quadrupole_coupling_size_MHz": 3.36, "highest_NQR_line_MHz": 0.925}}}, "structure": {"cell": {"a": 9.281, "b": 5.287, "c": 6.437, "beta": 119.08}, "sites": [["Sr", "4i", 0.2048, 0, 0.6831], ["Ca", "2a", 0, 0, 0], ["B", "4i", 0.4513, 0, 0.2524], ["O", "4i", 0.2827, 0, 0.1508], ["O", "8j", 0.0387, 0.2752, 0.2984]], "relaxed_in": "r²SCAN", "starting_structure": "a calculated one, made by putting other elements into a structure from the Materials Project or the Crystallography Open Database and relaxing it with the learned potential PET-OMat"}, "ground_state": {"method": "r²SCAN", "program": "dft", "energy_above_hull_meV_per_atom": 4, "magnetic_order": "none"}, "notes_on_the_results": {"notes": ["By Löwdin's projections, B's p orbital along the axis of Vzz holds 0.55 electrons, and the two across it 0.65 each on average. These counts move charge from anions to cations, so they compare only between sites with like neighbours, and to about 0.03 electron. In our tests an imbalance of under 0.2 electron followed the gradient poorly."]}, "run_times": {"this_property": ["r²SCAN single point with electric field gradients (11 atoms, 288 k-points): 12 s on 4 vCPUs (AMD EPYC).", "r²SCAN single point (11 atoms, 288 k-points): 17 s on 4 vCPUs (AMD EPYC).", "Together these used 1.9 vCPU-minutes."]}}